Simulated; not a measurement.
{"formula": "VWMo6", "space_group": "P4/mmm", "property": "electric field gradients and quadrupole couplings", "method": {"name": "r²SCAN", "program": "our DFT code", "known_error": "In our tests on 74 crystals, 83 quadrupole couplings of various elements lay typically 10% from the measured ones, and within 25% four times in five, though small ones can be far off."}, "notes": ["The gradients are for atoms at rest. Vzz is the tensor's principal value of largest size. A coupling is the size of eQVzz/h, for the isotope's tabulated quadrupole moment Q (Stone, IAEA, INDC(NDS)-0833, 2021). A site's number counts its element's sites in the structure's order.", "Spin–orbit coupling is left out, which can move the gradients at and beside W. In our tests it moved some heavy elements' by next to nothing, and Bi's in Bi₂Se₃ by over half.", "We haven't compared a gradient at W with measurement, so the known error doesn't cover it."], "caution": "Some of these results are doubtful; see the notes after them.", "values": {"sites": {"V": {"Vzz_1e21_V_per_m2": 0.08, "asymmetry": 0.0, "Vzz_axis": "along c", "isotope": "51V", "quadrupole_coupling_size_MHz": 0.095, "highest_NQR_line_MHz": 0.02}, "W": {"Vzz_1e21_V_per_m2": -0.78, "asymmetry": 0.0}, "Mo1": {"Vzz_1e21_V_per_m2": -0.2, "asymmetry": 0.0, "isotope": "95Mo", "quadrupole_coupling_size_MHz": 0.104, "highest_NQR_line_MHz": 0.031}, "Mo2": {"Vzz_1e21_V_per_m2": 0.24, "asymmetry": 0.0, "isotope": "95Mo", "quadrupole_coupling_size_MHz": 0.13, "highest_NQR_line_MHz": 0.039}, "Mo3": {"Vzz_1e21_V_per_m2": -1.0, "asymmetry": 0.95, "isotope": "95Mo", "quadrupole_coupling_size_MHz": 0.531, "highest_NQR_line_MHz": 0.142}}}, "structure": {"cell": {"a": 4.43, "c": 6.265}, "sites": [["V", "1a", 0, 0, 0], ["W", "1d", 0.5, 0.5, 0.5], ["Mo", "1b", 0, 0, 0.5], ["Mo", "1c", 0.5, 0.5, 0], ["Mo", "4i", 0, 0.5, 0.2474]], "relaxed_in": "r²SCAN", "starting_structure": "a calculated one from the Open Quantum Materials Database"}, "ground_state": {"method": "r²SCAN", "program": "our DFT code", "energy_above_hull_meV_per_atom": 2, "magnetic_order": "none"}, "repeats": [{"of": "a calculation of field gradients", "report": ["Electric field gradients at V, by VASP in r²SCAN, for the crystal at rest. Vzz is the tensor's principal value of largest size, in 10²¹ V/m², and η its asymmetry. C_Q is the size of eQVzz/h, for ⁵¹V, which has spin 7/2 and Q = −52 mb. Every atom is held where it was in our DFT code's calculation of the field gradients.", "V: Vzz = +0.103 along c and η = 0, so ⁵¹V has C_Q = 0.130 MHz and its highest NQR line at 0.028 MHz.", "Vzz at other sites: W −0.88, Mo1 −0.21, Mo2 +0.25, Mo3 −1.08 (with η = 0.96, so of unsure sign).", "Spin–orbit coupling is left out, which can move the gradients at and beside W.", "In our tests in r²SCAN, gradients of under 10²¹ V/m² differed between the two codes by 0.09 × 10²¹ or more at one site in ten.", "The number of sites follows from the structure, which the repeat holds, so it isn't checked."]}], "notes_on_the_results": {"notes": ["By Löwdin's projections, V's d orbitals hold 3.85 electrons, and dxy + dx²−y² − (dxz + dyz)/2 − dz² is 0.00, with z along the axis of Vzz. These counts move charge from anions to cations, so they compare only between sites with like neighbours, and to about 0.03 electron. A positive imbalance makes Vzz more positive, but uneven p orbitals, which aren't counted, often outweigh it.", "At W, Mo1, Mo2 and Mo3, a coarser mesh of k-points may change the gradient by up to a quarter, or by 0.04 × 10²¹ V/m² where it is small.", "Where the asymmetry is near 1, Vzz's sign and axis say little."]}, "run_times": {"this_property": ["Our DFT code, r²SCAN single point with electric field gradients (8 atoms, 3,042 k-points): 14 s on 16 vCPUs (AMD EPYC).", "Our DFT code, r²SCAN single point with electric field gradients (8 atoms, 1,372 k-points): 24 s on 4 vCPUs (AMD EPYC).", "Our DFT code, r²SCAN single point (8 atoms, 720 k-points): 20 s on 4 vCPUs (AMD EPYC).", "Together these used 6.7 vCPU-minutes."]}}